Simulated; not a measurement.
{"property": "binding energies and charge levels of a defect pair", "host": "litharge-type SnO", "formula": "SnO", "space_group": "P4/nmm", "defect": "F on a site of O next to an interstitial H", "symbol": "F_O–H_i", "method": "The defects' values and the gaps are calculated by DFT, and not measured. The main ones are the hybrid HSE06's, with r²SCAN's beside them where those were obtained. The program is the DFT code, a plane-wave PAW code, at 420 eV, with one mean-value k-point in each supercell. In every functional the cell is held at r²SCAN's lattice, and the host's sites and the distances between them are r²SCAN's. At each charge r²SCAN relaxed many starts in the small cell (sites, bonds made or broken, spins and random moves), and the best of those in the main cell. HSE06 then relaxed the best few at the charges that might be stable, with further starts where a carrier might settle on one atom. Charged cells have Kumagai and Oba's correction (Phys. Rev. B 89, 195205), by our own code, with the static permittivity. Band edges are the perfect crystal's in the same functional, a hybrid's from a coarse mesh plus r²SCAN's change to a fine one, and they aren't shifted to the measured gap. A hybrid's band edges have the atoms where its own relaxed perfect supercell has them. As a check of the size, r²SCAN's lowest structures were relaxed again in the large cell. There is no spin–orbit coupling, dispersion term or vibrational energy. Each run's spin is collinear and fixed. Open shells with no net spin were tried only on dangling bonds in a covalent crystal, or where some moments had turned over by themselves. Holes on separate anions were mostly tried only with parallel spins, so their net spin is undecided.", "known_error": "Against 60 measured levels of pairs, most of them in Si and none a deep one in an oxide, this method's HSE06 missed by 0.09 eV on average and by at most 0.42, so close levels or spins may be in the wrong order, and 14 of the 60 came out metastable or at or beyond a band's edge. Against 18 measured binding energies HSE06 missed by 0.21 eV on average and by at most 0.74, nearly always binding too strongly. Other functionals' values weren't checked against measurements. Levels in wide-gap oxides and nitrides are probably less sure, since they move with the share of exact exchange. The large cell moved about 95% of r²SCAN's levels and bindings by 0.09 eV or less, though it tends to move a layered host's further. Searching 61 defects again, with three times the random moves, found a lower state in HSE06 for 5 of them, by 0.2 to 0.5 eV, and at 7 of 183 stable charges.", "definitions": "The two parts are nearest neighbours of their kinds of site, and an interstitial lies beside its partner or on an atom beside it. A binding energy is the separate parts' energy less the pair's, so it's positive where they attract. At a fixed charge the parts share it in the cheapest way that their counted states allow, which may leave a hole (h⁺) or an electron (e⁻) to the crystal. At a given Fermi level each has its own stable charge, and electrons come and go at that level. A neutral defect is the lowest of its neutral state and its charged ones with their carriers given to the crystal, at the band's edge or self-trapped. Each charge has the lowest sites, shape and spin that were found for it, so a level may join states on unlike sites. Levels are thermodynamic. Stable charges, structures and unlabelled values are HSE06's. A level at or just beyond an edge is of a localised state, and may lie inside the real gap, above all where HSE06's is too narrow. Another functional's values are for the same charges, from its own valence band, and may lie outside its own gap. They're left out where no such state was obtained in it, or its lowest isn't counted. A state isn't counted if a carrier has over 30% of its weight spread on the far half of the atoms, so shallow, hydrogen-like levels are missing, and such a donor or acceptor shows as charged across the gap. Nor is one in which the host breaks down at an extreme charge, by joining its anions with more holes than the parts bring or by further atoms leaving their sites, though most that have a milder charge's shape do count, as do most pairs with v_O at +2. Such states weren't searched in full. A state's energy is its cell's less the perfect cell's, with its electrons exchanged at the valence band's top and no reservoir for its atoms. Its nearest atoms are in Å from its middle. An atom's moment is the spin in its share of the cell, which can be a neighbour's dangling bond's. A small v is a vacancy.", "notes_with_values_in_HSE06_unless_they_name_another_method": [], "band_gap_eV": {"HSE06": 0.66, "r2SCAN": 0.37}, "binding_energies": {"at_fixed_charge": [{"reaction": "F_O(+1) + H_i(+1) → F_O–H_i(+2)", "binding_eV": {"HSE06": -0.01, "r2SCAN": -0.04, "r2SCAN_in_the_large_cell": -0.05}}, {"reaction": "F_O(+1) + H_i(+1) + 2 e⁻ → F_O–H_i(0)", "binding_eV": {"HSE06": 0.71}}], "by_fermi_level_in_HSE06": [{"fermi_level": "the valence band's top", "reaction": "F_O(+1) + H_i(+1) → F_O–H_i(+2)", "binding_eV": {"HSE06": -0.01}}, {"fermi_level": "mid-gap", "reaction": "F_O(+1) + H_i(+1) + 2 e⁻ → F_O–H_i(0)", "binding_eV": {"HSE06": 0.06}}, {"fermi_level": "the conduction band's bottom", "reaction": "F_O(+1) + H_i(+1) + 2 e⁻ → F_O–H_i(0)", "binding_eV": {"HSE06": 0.71}}], "between_neutral_defects_in_HSE06": {"binding_eV": {"HSE06": 0.71}, "with_their_carriers_in_the_crystal": ["F_O(+1)", "H_i(+1)"]}}, "stable_charges_in_HSE06": [2, 0], "charge_transition_levels": [{"transition": "(+2/0)", "above_valence_band_eV": {"HSE06": 0.29, "r2SCAN": 0.0, "r2SCAN_in_the_large_cell": -0.01}, "below_conduction_band_in_HSE06_eV": 0.36}], "parts_alone": {"F_O": {"stable_charges_in_HSE06": [1], "charge_transition_levels": []}, "H_i": {"stable_charges_in_HSE06": [1], "charge_transition_levels": [], "levels_at_or_just_beyond_an_edge_in_HSE06": [{"transition": "(+1/-1)", "above_valence_band_eV": {"HSE06": 0.71, "r2SCAN": 0.43, "r2SCAN_in_the_large_cell": 0.43}, "below_conduction_band_in_HSE06_eV": -0.05}]}}, "states": [{"method": "HSE06", "charge": 2, "stable_for_fermi_levels_eV": [0.0, 0.29], "net_spin_μB": 0, "structure": "One F lies on a 4-fold site of O, with 4 Sn at 2.25 to 2.48 Å, 4 O at 2.51 to 2.73 Å and 1 H at 2.61 Å. One H lies between the sites, with 1 O at 0.98 Å. Those two atoms are 2.61 Å apart. Of the host's other atoms, these have drawn apart: Sn–O from 2.22 to 3.13 Å.", "energy_eV": {"HSE06": -256.471}, "of_which_Kumagai_Oba_correction_eV": 0.341, "nearest_atoms": ["F 0.34 -1.00 -0.76", "H -0.34 1.00 0.76", "O -0.97 0.99 0.01", "Sn 0.40 -2.99 -1.82", "Sn 2.36 -0.89 0.56", "Sn 0.40 1.27 -1.74", "Sn -1.68 -1.13 0.68", "Sn -1.52 3.23 0.62", "O 2.22 -2.75 -0.61", "O -1.51 -2.86 -0.62", "Sn 0.40 1.08 3.28", "O 0.38 3.13 -0.64", "O 2.16 1.02 -0.61"], "next_state_found": {"method": "HSE06", "higher_by_eV": {"HSE06": 0.1}, "net_spin_μB": 0, "structure": "One H lies between the sites, with 1 O at 0.98 Å. One F lies 0.47 Å from a 4-fold site of O, with 4 Sn at 2.23 to 2.69 Å and 3 O at 2.69 to 2.73 Å. Those two atoms are 3.50 Å apart. Of the host's other atoms, these have drawn apart: Sn–O from 2.22 to 3.30 Å."}}, {"method": "HSE06", "charge": 0, "stable_for_fermi_levels_eV": [0.29, 0.66], "net_spin_μB": 0, "structure": "One F lies between the sites, with 2 Sn at 2.15 Å, 1 H at 2.31 Å and 1 O at 2.78 Å. One H lies between the sites, with 2 Sn at 1.93 Å and 1 F at 2.31 Å. A 4-fold site of O is empty, 1.09 Å from the F and 1.22 Å from the H. Those two atoms are 2.31 Å apart.", "energy_eV": {"HSE06": -255.884}, "of_which_Kumagai_Oba_correction_eV": 0, "nearest_atoms": ["F 0.00 0.00 1.13", "H 0.00 -0.01 -1.17", "Sn -1.93 0.01 -1.23", "Sn 1.93 0.00 -1.24", "Sn 0.00 -2.14 1.27", "Sn 0.00 2.15 1.28", "O -1.74 1.85 0.00", "O 1.75 -1.85 0.00", "O 1.76 1.86 0.00", "O -1.76 -1.86 0.01"], "next_state_found": {"method": "HSE06", "higher_by_eV": {"HSE06": 0.31}, "net_spin_μB": 0, "structure": "One H lies between the sites, with 2 Sn at 1.84 to 2.11 Å. One F lies 0.74 Å from a 4-fold site of O, with 4 Sn at 2.27 to 2.76 Å and 3 O at 2.58 to 2.83 Å. Those two atoms are 4.52 Å apart."}}], "search": {"charges_tried": [-2, -1, 0, 1, 2], "r2SCAN_relaxations_in_the_small_cell": 348, "r2SCAN_relaxations_in_the_main_cell": 32, "HSE06_relaxations": 7}, "host_crystal": {"lattice": "relaxed in r²SCAN", "primitive_cell_Å": ["3.8076 0.0000 0.0000", "0.0000 3.8076 0.0000", "0.0000 0.0000 4.9395"], "atoms_Å": ["Sn 0.9519 0.9519 1.1471", "Sn 2.8557 2.8557 3.7924", "O 2.8557 0.9519 0.0000", "O 0.9519 2.8557 0.0000"], "static_permittivity_in_r2SCAN_xx_yy_zz": [20.8, 20.8, 11.6], "supercells": {"small": {"atoms": 72, "nearest_image_Å": 11.3}, "main": {"atoms": 120, "nearest_image_Å": 13, "matrix": [[-1, -2, 2], [2, 1, 2], [-2, 3, 0]], "k_point": [0.23, -0.23, -0.25]}, "large": {"atoms": 240, "nearest_image_Å": 17}}}, "run_times": ["search of many r²SCAN relaxations, four at a time, in the small cell, 9 runs (72 to 73 atoms): 539 to 2,590 s each on 16 vCPUs (AMD EPYC, Intel Xeon).", "r²SCAN relaxation, in the main cell, 33 runs: 53 to 517 s each on 8 vCPUs (AMD EPYC, Intel Xeon).", "HSE06 band edges, in the primitive cell (4 atoms): 7 s on 32 vCPUs (AMD EPYC).", "r²SCAN band edges, in the primitive cell, 2 runs (4 atoms): 6 to 8 s each on 32 vCPUs (AMD EPYC).", "HSE06 relaxation, in the main cell, 8 runs: 6 to 8 s each on one H100.", "r²SCAN relaxation, in the large cell, 3 runs: 5 to 7 s each on one H100.", "HSE06 band edges, in the primitive cell (4 atoms): 12 s on 16 vCPUs (Intel Xeon)."]}